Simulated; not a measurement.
{"formula": "FeNi5", "space_group": "C2/m", "property": "magnetic ground state among collinear orders", "method": {"name": "r²SCAN", "program": "dft", "known_error": "On metals of V to Ni other than oxides and halides in our tests, it told rightly whether a magnet has a net moment or is an antiferromagnet in 82 of 96, made strong magnets' net moments 14% too large on average, and gave moments to 13 of 22 that have no magnetic order. Its competing phases and elements may have used one too. Put on one zero, their energies agreed within 0.13 meV per atom in nine of ten, but about one magnetic run in fifty ended in another state."}, "notes": ["The moments are spins alone, and a site's is that within a sphere whose radius is about 0.4 of its atom's shortest bond.", "A label such as Ni1 counts that element's sites, in the structure's order.", "Moments that are too large can reverse the polarisation's sign, as they do in iron.", "r²SCAN puts the magnetic metals Cr, Fe and Co too low in energy beside many of their compounds, so one that has been made can seem unstable, most of all where that element is among its competing phases.", "In our tests r²SCAN made most magnetic metals' net moments too large, a few by over half. A weak moment can be several times too large, and even a large one may not be real."], "caution": "Some of these results are doubtful; see the notes after them.", "values": {"magnetic_order": "ferromagnetic", "kind_of_order_is_decided_in_this_method": true, "net_moment_μB_per_formula_unit": 6.47, "magnetisation_T": 1.17, "site_moments_μB": {"Fe": 3.04, "Ni1": 0.81, "Ni2": 0.78, "Ni3": 0.75}, "spin_polarisation_at_fermi_level_percent": -68, "list_of_orders": [{"order": "parallel spins", "energy_meV_per_magnetic_atom": 0}, {"order": "spins opposed in none of the Fe–Fe pairs at 2.48 Å, 1/4 at 4.96 Å and none at 5.53 Å", "energy_meV_per_magnetic_atom": 32}, {"order": "spins opposed in none of the Fe–Fe pairs at 2.48 Å, none at 4.96 Å and all at 5.53 Å", "energy_meV_per_magnetic_atom": 49}, {"order": "spins opposed in none of the Fe–Fe pairs at 2.48 Å, half at 4.96 Å and none at 5.53 Å", "energy_meV_per_magnetic_atom": 63}, {"order": "spins opposed in all of the Fe–Fe pairs at 2.48 Å, half at 4.96 Å and half at 5.53 Å", "energy_meV_per_magnetic_atom": 95}]}, "structure": {"cell": {"a": 10.756, "b": 2.478, "c": 4.963, "beta": 103.4}, "sites": [["Fe", "2a", 0, 0, 0], ["Ni", "2c", 0, 0, 0.5], ["Ni", "4i", 0.3318, 0, 0.1668], ["Ni", "4i", 0.3347, 0, 0.6646]], "relaxed_in": "r²SCAN", "starting_structure": "a calculated one from the Alexandria database"}, "ground_state": {"method": "r²SCAN", "program": "dft", "energy_above_hull_meV_per_atom": 41}, "notes_on_the_results": {"notes": ["By their coarse meshes of k-points, the list's energies can be several meV off.", "The polarisation is averaged over about 0.1 eV, and is negative since it favours the minority spin.", "Another structure of this formula, one from Alexandria in space group Cmmm, lies 38 meV per atom below the crystal.", "This is the lowest state found from 11 collinear starts. The list's distances and energies, per Fe or Ni atom, are from rougher runs with fewer k-points, on the structure relaxed from parallel spins. With the two compared states relaxed and with the full k-points, the best other state of short period lies 48 meV per Fe or Ni atom higher. An order that turns over less often, as with two layers up and two down, lies closer to parallel spins, at +32 meV per Fe or Ni atom in the rougher runs, but isn't counted as the best other state. The list leaves out further states, from +77 up."]}}